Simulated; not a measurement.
{"formula": "HfS2", "space_group": "P-3m1", "property": "point defect", "of": {"defect": "Sc on Hf's site"}, "method": {"name": "r²SCAN+rVV10 supercell at one k-point, searched from several starting structures in PBEsol, corrected for its size, and set against HSE06's band edges, with the energies of the states that are stable or nearly so from a larger supercell of 108 atoms", "program": "VASP 6.6.1, with our DFT code for the band edges and the permittivity, and pydefect 0.10.1 for the correction", "known_error": "Twenty-four acceptors' levels were 0.26 eV from measured ones on average, and mostly too deep; formation energies were 0.5 eV off for Schottky and Frenkel pairs, nearly all in halides, and a like calculation of neutral oxygen vacancies was 0.8 eV off; those tests had no larger supercell, with which 21 acceptors' error fell from 0.22 to 0.16 eV."}, "notes": ["Charges from +1 to −1 were calculated, in a supercell of 54 atoms whose images lie 10.9 Å apart. There, at one mean-value k-point, away from Γ, VASP relaxed nine defect structures with PBEsol, and then, with r²SCAN+rVV10, the best at each charge that the defect held. A relaxation stops, often at its first step in the second functional, once it is predicted to gain under 4 meV more in the first or 8 meV in the second, and that gain is counted. One that runs out of steps may have up to 50 meV left. The size correction (after Kumagai and Oba) uses a static permittivity of 5 to 36 by axis.", "Where Sc has a partly filled d or f shell, its levels are less sure, since r²SCAN misplaces such a shell.", "Only the nearest neighbours are listed, so longer bonds may be left out.", "The remaining notes are on the crystal's structure and ground state.", "The gap in r²SCAN+rVV10 is typically 20 to 30% too narrow, by our tests."], "caution": "The crystal's structure or ground state is in some doubt; see the notes after the results.", "structure": {"cell": {"a": 3.63, "c": 5.88}, "sites": [["Hf", "1a", 0, 0, 0], ["S", "2d", "1/3", "2/3", 0.2445]], "relaxed_in": "r²SCAN+rVV10", "starting_structure": "a calculated one from the Materials Project"}, "values": {"host_band_gap_eV": 1.86, "stable_charges": [0, -1], "transition_levels": [{"charges": "0/-1", "above_valence_band_eV": 0.03, "below_conduction_band_eV": 1.83, "kind": "shallow acceptor"}], "formation_energy_with_fermi_level_at_valence_band_top_eV": {"+1": 1.83, "0": 1.18, "-1": 1.21}, "formation_energy_with_fermi_level_in_mid_gap_eV": 0.28, "growth_for_these_energies": {"favours_the_defect": "most", "chemical_potentials_from_elements_at_0_K_eV": {"Sc": -5.3, "Hf": -5.11}, "in_equilibrium_with": ["solid HfS₃ from the Materials Project", "solid Sc₂S₃ from the Materials Project"]}}, "ground_state": {"method": "r²SCAN+rVV10", "program": "our DFT code", "energy_above_hull_meV_per_atom": 0, "magnetic_order": "none"}, "notes_on_the_results": {"notes": ["Aligned by the mean electrostatic potential, HSE06's valence-band top lies 0.30 eV below r²SCAN+rVV10's, and its conduction-band bottom 0.20 eV above r²SCAN+rVV10's, whose gap is 1.35 eV with the supercell's settings. These values leave out spin–orbit coupling, which hardly changes the ground state's gap. Unless it is said below, a deep level stays put while those edges move, so its depth changes by that edge's shift.", "With r²SCAN+rVV10, VASP also relaxed the states that are stable or nearly so in a larger supercell, of 108 atoms whose images lie 13.9 Å apart, and corrected them likewise. That changed their energies by −0.07 eV at −1. The results include those changes, while the structures and any other state's energy are the first cell's. Counting from the valence-band top, the first cell alone gave (0/−1) shallow, about 0.03 eV from the valence-band top by a hydrogen-like model.", "The level (0/−1) is shallow: no deeper state of its hole was found by a search that began in PBEsol, and a hydrogen-like model with a calculated band mass of 0.79 free-electron masses binds it by roughly 0.03 eV. No positive state was found to be stable in the gap (though the crossing (+1/−1) lies only 0.31 eV inside the valence band).", "At a charge of −1, it has 6 S at 2.57 Å, where Hf had 6 S at 2.54 Å.", "At a charge of +1 it or the atoms near it can rearrange, but the best such structure that was found misses being stable by 0.65 eV where it comes nearest: it has 6 S at 2.43 to 2.62 Å, where Hf had 6 S at 2.54 Å, and lies 0.4 Å off the site.", "With the Fermi level less than 0.65 eV below the conduction-band bottom its energy is below zero, so it would form until it had pushed the Fermi level back.", "The remaining notes are on the crystal's structure and ground state.", "Only estimates put some other structures of this formula higher, so one may still be lower. They rest on stored DFT results in our DFT code's r²SCAN, shifted by a fit to the scale of our DFT code's r²SCAN+rVV10. Only the shift depends on structures that a learned potential relaxed."]}, "run_times": {"this_property": ["Our DFT code, r²SCAN single point, 2 runs (3 atoms): 3 s (196 k-points) and 5 s (700 k-points) on 4 vCPUs (AMD EPYC).", "Our DFT code, r²SCAN single point with band energies, 3 runs (3 atoms): from 4 s (320 k-points, bands at 4 k-points) to 6 s (196 k-points, bands at 119 k-points) on 4 vCPUs (AMD EPYC), summing to 15 s.", "Our DFT code, HSE06 single point with band energies (3 atoms, 288 k-points, bands at 4 k-points): 27 s on 16 vCPUs (AMD EPYC).", "Our DFT code, r²SCAN DFPT Γ-point phonons, permittivity and Born charges with their ground state (3 atoms, 288 k-points, 288-point k-mesh for the density and further k-points of its own for the field's response): 22 s on 4 vCPUs (AMD EPYC).", "pydefect, finite-size charge corrections, 13 runs: 2 to 4 s each on 4 vCPUs (AMD EPYC), summing to 39 s.", "Its runs, timed or not, include those on the perfect crystal, and any on an element, but not those behind its hull of competing phases."]}}